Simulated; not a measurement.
{"formula": "C7H13ClOPdS", "space_group": "P-1", "property": "electric field gradients and quadrupole couplings", "method": {"name": "r²SCAN+rVV10", "program": "dft", "known_error": "In our tests on 74 crystals, 83 quadrupole couplings of various elements lay typically 10% from the measured ones, and within 25% four times in five, though small ones can be far off."}, "notes": ["The gradients are for atoms at rest. Vzz is the tensor's principal value of largest size. A coupling is the size of eQVzz/h, for the isotope's tabulated quadrupole moment Q (Stone, IAEA, INDC(NDS)-0833, 2021). A site's number counts its element's sites in the structure's order.", "Our tests had no ²H. Where water or a CH₃, NH₃ or NH₄ group turns, a measured coupling is an average, and can be far smaller.", "The remaining notes are on the crystal's structure and ground state.", "In a crystal of molecules, the gap in r²SCAN+rVV10 was typically 35 to 45% narrower than by G₀W₀ in our tests."], "structure": {"cell": {"a": 4.901, "b": 8.87, "c": 11.18, "alpha": 69.5, "beta": 90.49, "gamma": 81.31}, "sites": [["Pd", "2i", 0.2582, 0.489, 0.117], ["H", "2i", 0.0084, 0.4732, 0.6524], ["H", "2i", 0.0966, 0.8301, 0.3967], ["H", "2i", 0.1206, -0.0066, 0.8157], ["H", "2i", 0.1371, 0.1268, 0.426], ["H", "2i", 0.1997, 0.1655, 0.8469], ["H", "2i", 0.2304, 0.8773, 0.0497], ["H", "2i", 0.1928, 0.1285, 0.2678], ["H", "2i", 0.2244, 0.2342, 0.6124], ["H", "2i", 0.2485, 0.5467, 0.4527], ["H", "2i", 0.2344, 0.6284, 0.781], ["H", "2i", 0.371, 0.9208, 0.1787], ["H", "2i", 0.3866, 0.7657, 0.8394], ["H", "2i", 0.4172, -0.0056, 0.3998], ["C", "2i", 0.0244, 0.2244, 0.6547], ["C", "2i", 0.0524, 0.1232, 0.7973], ["C", "2i", 0.1286, 0.6062, 0.3615], ["C", "2i", 0.2313, 0.8508, 0.1525], ["C", "2i", 0.2928, 0.1164, 0.3589], ["C", "2i", 0.4142, 0.6864, 0.7834], ["C", "2i", 0.4804, 0.2412, 0.343], ["O", "2i", 0.458, 0.7203, 0.5656], ["S", "2i", 0.3774, 0.6352, 0.2352], ["Cl", "2i", 0.1398, 0.315, 0.0106]], "relaxed_in": "r²SCAN+rVV10", "starting_structure": "a measured one from the Crystallography Open Database"}, "values": {"sites": {"Pd": {"Vzz_1e21_V_per_m2": null}, "H1": {"Vzz_1e21_V_per_m2": 2.73, "asymmetry": 0.04, "isotope": "2H", "quadrupole_coupling_size_MHz": 0.189, "highest_NQR_line_MHz": 0.144}, "H2": {"Vzz_1e21_V_per_m2": 2.72, "asymmetry": 0.0, "isotope": "2H", "quadrupole_coupling_size_MHz": 0.188, "highest_NQR_line_MHz": 0.141}, "H3": {"Vzz_1e21_V_per_m2": 2.76, "asymmetry": 0.01, "isotope": "2H", "quadrupole_coupling_size_MHz": 0.191, "highest_NQR_line_MHz": 0.143}, "H4": {"Vzz_1e21_V_per_m2": 2.8, "asymmetry": 0.03, "isotope": "2H", "quadrupole_coupling_size_MHz": 0.194, "highest_NQR_line_MHz": 0.147}, "H5": {"Vzz_1e21_V_per_m2": 2.74, "asymmetry": 0.02, "isotope": "2H", "quadrupole_coupling_size_MHz": 0.189, "highest_NQR_line_MHz": 0.143}, "H6": {"Vzz_1e21_V_per_m2": 2.8, "asymmetry": 0.02, "isotope": "2H", "quadrupole_coupling_size_MHz": 0.193, "highest_NQR_line_MHz": 0.146}, "H7": {"Vzz_1e21_V_per_m2": 2.79, "asymmetry": 0.03, "isotope": "2H", "quadrupole_coupling_size_MHz": 0.193, "highest_NQR_line_MHz": 0.146}, "H8": {"Vzz_1e21_V_per_m2": 2.66, "asymmetry": 0.03, "isotope": "2H", "quadrupole_coupling_size_MHz": 0.184, "highest_NQR_line_MHz": 0.139}, "H9": {"Vzz_1e21_V_per_m2": 2.78, "asymmetry": 0.05, "isotope": "2H", "quadrupole_coupling_size_MHz": 0.192, "highest_NQR_line_MHz": 0.146}, "H10": {"Vzz_1e21_V_per_m2": 2.8, "asymmetry": 0.03, "isotope": "2H", "quadrupole_coupling_size_MHz": 0.194, "highest_NQR_line_MHz": 0.147}, "H11": {"Vzz_1e21_V_per_m2": 2.74, "asymmetry": 0.03, "isotope": "2H", "quadrupole_coupling_size_MHz": 0.19, "highest_NQR_line_MHz": 0.144}, "H12": {"Vzz_1e21_V_per_m2": 2.85, "asymmetry": 0.04, "isotope": "2H", "quadrupole_coupling_size_MHz": 0.197, "highest_NQR_line_MHz": 0.15}, "H13": {"Vzz_1e21_V_per_m2": 2.69, "asymmetry": 0.02, "isotope": "2H", "quadrupole_coupling_size_MHz": 0.186, "highest_NQR_line_MHz": 0.14}, "C1": {"Vzz_1e21_V_per_m2": 1.19, "asymmetry": 0.8}, "C2": {"Vzz_1e21_V_per_m2": 1.05, "asymmetry": 0.73}, "C3": {"Vzz_1e21_V_per_m2": 3.42, "asymmetry": 0.23}, "C4": {"Vzz_1e21_V_per_m2": 2.87, "asymmetry": 0.13}, "C5": {"Vzz_1e21_V_per_m2": 0.55, "asymmetry": 0.59}, "C6": {"Vzz_1e21_V_per_m2": 1.52, "asymmetry": 0.43}, "C7": {"Vzz_1e21_V_per_m2": 5.21, "asymmetry": 0.22}, "O": {"Vzz_1e21_V_per_m2": -16.8, "asymmetry": 0.11, "isotope": "17O", "quadrupole_coupling_size_MHz": 10.4, "highest_NQR_line_MHz": 3.12}, "S": {"Vzz_1e21_V_per_m2": -17.4, "asymmetry": 0.65, "isotope": "33S", "quadrupole_coupling_size_MHz": 29.2, "highest_NQR_line_MHz": 15.6}, "Cl": {"Vzz_1e21_V_per_m2": -11.1, "asymmetry": 0.56, "Vzz_axis": "at 89° to its shortest bond (to Pd)", "isotope": "35Cl", "quadrupole_coupling_size_MHz": 21.9, "highest_NQR_line_MHz": 11.5}}}, "ground_state": {"method": "r²SCAN+rVV10", "program": "dft", "energy_above_hull_meV_per_atom": 133, "magnetic_order": "none"}, "notes_on_the_results": {"notes": ["In 10²¹ V/m², Vzz comes out as −9.16 (asymmetry 0.50) at Pd. That isn't given as a value, since it's what is left of large parts that cancel, on which our codes have disagreed.", "By Löwdin's projections, Cl's p orbital along the axis of Vzz holds 1.96 electrons, and the two across it 1.77 each on average. These counts move charge from anions to cations, so they compare only between sites with like neighbours, and to about 0.03 electron. In our tests an imbalance of under 0.2 electron followed the gradient poorly.", "The remaining notes are on the crystal's structure and ground state.", "Its volume ends 5% smaller than in the measured structure from which it began. The calculation leaves out thermal and zero-point expansion."]}, "run_times": {"this_property": ["r²SCAN+rVV10 single point with electric field gradients (48 atoms, 96 k-points): 18 s on 16 vCPUs (AMD EPYC).", "r²SCAN+rVV10 single point (48 atoms, 96 k-points): 28 s on 16 vCPUs (AMD EPYC).", "Together these used 12 vCPU-minutes."]}}